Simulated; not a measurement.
{"formula": "PtCu3", "space_group": "Pm-3m", "property": "electric field gradients and quadrupole couplings", "method": {"name": "r²SCAN", "program": "dft", "known_error": "In our tests on 74 crystals, 83 quadrupole couplings of various elements lay typically 10% from the measured ones, and within 25% four times in five, though small ones can be far off."}, "notes": ["The gradients are for atoms at rest. Vzz is the tensor's principal value of largest size. A coupling is the size of eQVzz/h, for the isotope's tabulated quadrupole moment Q (Stone, IAEA, INDC(NDS)-0833, 2021).", "Spin–orbit coupling is left out, which can move the gradients at and beside Pt. In our tests it moved some heavy elements' by next to nothing, and Bi's in Bi₂Se₃ by over half."], "values": {"sites": {"Pt": {"Vzz_1e21_V_per_m2": 0.0}, "Cu": {"Vzz_1e21_V_per_m2": 3.15, "asymmetry": 0.0, "Vzz_axis": "along ⟨100⟩", "isotope": "63Cu", "quadrupole_coupling_size_MHz": 16.8, "highest_NQR_line_MHz": 8.38}}}, "structure": {"cell": {"a": 3.684}, "sites": [["Pt", "1a", 0, 0, 0], ["Cu", "3c", 0, 0.5, 0.5]], "relaxed_in": "r²SCAN", "starting_structure": "a calculated one from the Materials Project"}, "ground_state": {"method": "r²SCAN", "program": "dft", "energy_above_hull_meV_per_atom": 0, "magnetic_order": "none"}, "notes_on_the_results": {"notes": ["By Löwdin's projections, Cu's d orbitals hold 9.78 electrons, and dxy + dx²−y² − (dxz + dyz)/2 − dz² is −0.03, with z along the axis of Vzz. These counts move charge from anions to cations, so they compare only between sites with like neighbours, and to about 0.03 electron. A positive imbalance makes Vzz more positive, but uneven p orbitals, which aren't counted, often outweigh it."]}, "run_times": {"this_property": ["r²SCAN single point with electric field gradients, 2 runs (4 atoms): 15 s (8,788 k-points) and 37 s (21,296 k-points) on 4 vCPUs (Intel Xeon).", "r²SCAN single point (4 atoms, 4,394 k-points): 17 s on 4 vCPUs (Intel Xeon).", "Together these used 4.6 vCPU-minutes."]}}